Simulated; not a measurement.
{"formula": "ZnSiN2", "space_group": "Pna2_1", "property": "relaxed structure and ground state", "method": {"name": "rVV10", "program": "VASP 6.6.1", "in_general": "The crystal is relaxed with density functional theory in VASP, a plane-wave PAW code, using rVV10, a nonlocal van der Waals functional, with spin. DFT starts from a learned potential's guess (PET-MAD or PET-OMat) where that lies near the starting structure, and from the starting structure too where the guess goes far. A few collinear magnetic orders are tried wherever a moment survives, and the relaxation keeps the starting symmetry unless such an order lowers it. All this is at 0 K, for perfectly ordered crystals, without zero-point energy, spin–orbit coupling or a Hubbard U. VASP gives the energies, forces and stresses, and our own optimiser moves the atoms and the cell, with the stress corrected for the finite cutoff."}, "values": {"volume_Å3_per_atom": 10.68, "density_g_per_cm3": 4.72, "formation_energy_eV_per_atom": -0.814, "band_gap_eV": 3.08, "least_direct_gap_eV": 3.36, "magnetic_order": "none"}, "structure": {"cell": {"a": 5.3, "b": 6.333, "c": 5.093}, "sites": [["Zn", "4a", 0.0838, 0.1247, 0], ["Si", "4a", 0.0721, 0.6251, 0.0004], ["N", "4a", 0.0548, 0.598, 0.3452], ["N", "4a", 0.1087, 0.1526, 0.4058]], "relaxed_in": "rVV10", "starting_structure": "a calculated one from the Materials Project", "before_relaxation": {"space_group": "Pna2_1", "cell": {"a": 5.239, "b": 6.252, "c": 5.025}, "sites": [["Zn", "4a", 0.0835, 0.1244, 0], ["Si", "4a", 0.0727, 0.6251, 0.0006], ["N", "4a", 0.0557, 0.5985, 0.3462], ["N", "4a", 0.108, 0.1522, 0.4054]]}}, "notes_on_the_results": {"notes": ["Relaxed ZnSiN₂: space group Pna2_1, 16 atoms in the primitive cell, 10.68 Å³ per atom, 4.72 g/cm³", "Neighbours: Zn has 4 N (1 at 2.06, 2 at 2.08 and 1 at 2.09 Å) [ZnN₄ tetrahedron, angles 105 to 117°]. Si has 4 N (1 at 1.75 and 3 at 1.77 Å) [SiN₄ tetrahedron]. N1 has 2 Si at 1.75 and 1.77 Å (123° apart) and 2 Zn at 2.06 and 2.08 Å. N2 has 2 Si at 1.77 Å (121° apart) and 2 Zn at 2.08 and 2.09 Å. The shortest Zn–Si distance is 3.03 Å, Si–Si 3.09 Å and Zn–Zn 3.09 Å.", "Formation energy: −0.814 eV per atom, from hcp Zn (space group P6_3/mmc), Si (space group Fd-3m) and N₂ molecules.", "Magnetism: no moments survive from a start with parallel spins.", "Band gap (rVV10): 3.08 eV, indirect, from the zone-boundary point k = (0, 0.5, 0.5) to Γ. The least direct gap is 3.36 eV, at Γ. Here k is in the reciprocal axes of the conventional cell."]}, "run_times": {"this_calculation": ["VASP, rVV10 single point, 2 runs (16 atoms): 31 s (36 k-points, spin-polarised, light settings) and 41 s (120 k-points) on 32 vCPUs.", "The learned potential PET-OMat, finite-difference Hessian to precondition DFT's relaxation (16 atoms): 11 s on 4 vCPUs (AMD EPYC).", "VASP, rVV10 relaxation (16 atoms, 36 k-points, 3 steps): 29 min on 32 vCPUs (AMD EPYC).", "VASP, rVV10 single point with band energies (16 atoms, 54 k-points, bands at 109 k-points): 99 s on 32 vCPUs (Intel Xeon).", "Together these used 17 vCPU-hours."]}}